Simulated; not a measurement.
{"formula": "AgMgInSe3", "space_group": "Cm", "property": "spin–orbit splittings at the band edges", "method": {"name": "r²SCAN with spin–orbit coupling", "program": "dft", "known_error": "In our tests on 11 semiconductors with no atom heavier than tellurium, r²SCAN's split-off energies were typically 5% under the measured ones (in Carrier and Wei, arXiv:cond-mat/0403409), while its gaps are usually too narrow, and its spin splittings have had only one test against measurement (Sakano et al., arXiv:1205.3005)."}, "notes": ["The bands, and so the gap, were made self-consistent with spin–orbit coupling, with no atom moved.", "Coordinates of k are in the reciprocal axes of the conventional cell.", "The remaining notes are on the crystal's structure and ground state.", "r²SCAN+rVV10 puts Cu's and Ag's filled d levels too high, so such a compound's gap is typically 0.6 to 1.1 eV too narrow, and can close."], "caution": "Some of these results are doubtful; see the notes after them.", "structure": {"cell": {"a": 14.103, "b": 4.228, "c": 6.05, "beta": 115.68}, "sites": [["Ag", "2a", 0, 0, 0], ["Mg", "2a", 0.3364, 0, 0.3396], ["In", "2a", 0.6649, 0, 0.6517], ["Se", "2a", 0.1713, 0, 0.919], ["Se", "2a", 0.4968, 0, 0.2545], ["Se", "2a", 0.8309, 0, 0.5721]], "relaxed_in": "r²SCAN+rVV10", "starting_structure": "a calculated one, made by putting other elements into a structure from the Materials Project or the Crystallography Open Database and relaxing it with the learned potential PET-OMat"}, "values": {"r²SCAN_gap_without_the_coupling_eV": 0.69, "r²SCAN_gap_with_the_coupling_eV": 0.69, "valence_top_at": "near k = (0.99, 0, 0)", "conduction_bottom_at": "Γ", "valence_spin_splitting_meV": 0, "valence_spin_splitting_coefficient_α_eV_Å": "under 0.05", "conduction_spin_splitting_meV": 0, "conduction_spin_splitting_coefficient_α_eV_Å": 0.14}, "ground_state": {"method": "r²SCAN+rVV10", "program": "dft", "energy_above_hull_meV_per_atom": 26, "magnetic_order": "none"}, "notes_on_the_results": {"notes": ["r²SCAN's gap with the coupling, 0.69 eV, is well under HSE06's with spin–orbit coupling, 1.21, which can make the spin splittings many times too large.", "Without the coupling, neither edge is a threefold level that lies clear of the other bands, so no split-off energy is given.", "Spins at the valence edge: the band's two branches lie within 1 meV of each other. Near the zone-boundary point k = (1, 0, 0) they have no splitting that is linear in k, or one with a coefficient under 0.05 eV Å.", "Spins at the conduction edge: the band's two branches lie within 1 meV of each other. Near Γ they part by 2αk, with a linear coefficient α of 0.14 eV Å along [0 1 0], 0.08 along [1 0 0], and next to nothing at right angles to both. The spins mix Rashba's pattern with Dresselhaus's. Their component along any one axis makes up at most 77% of their squared length, with each direction of k weighted by its splitting squared."]}, "run_times": {"this_property": ["r²SCAN single point, 2 runs (6 atoms): 7 s (60 k-points) and 14 s (243 k-points) on 4 vCPUs (AMD EPYC).", "r²SCAN single point with band energies (6 atoms, 135 k-points, bands at 205 k-points): 18 s on 16 vCPUs (AMD EPYC).", "r²SCAN single point with band energies (6 atoms, 135 k-points, bands at 10 k-points): 10 s on 4 vCPUs (AMD EPYC).", "r²SCAN+SOC single point with band energies (6 atoms, 120 k-points, with a search for the band edges): 74 s on 16 vCPUs (AMD EPYC).", "Together these used 27 vCPU-minutes."]}}